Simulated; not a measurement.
{"formula": "HfAuIn", "space_group": "F-43m", "property": "Seebeck coefficient against doping and temperature", "of": {"carriers": "electrons"}, "method": {"name": "Boltzmann equation at a constant relaxation time, on HSE06's bands with spin–orbit coupling, as our own script fitted them to its levels and r²SCAN's", "program": "The DFT code and BoltzTraP2 26.3.1", "known_error": "In our tests on 16 doped crystals with gaps under 1 eV in r²SCAN, it missed 66 measured coefficients by 20 μV/K in the median, and nine in ten by under 70."}, "notes": ["BoltzTraP2 interpolated the bands from 122 k-points that symmetry leaves distinct, and misses further points near the edges by about 2 meV.", "In an intermetallic compound of a transition metal, HSE06 can make the gap far too wide.", "The undoped values hang on the gap, and the coefficient above all on the assumption that electrons and holes have the same relaxation time. At 300 K they hold only for a perfect crystal, since a real one's defects can outnumber so few carriers.", "Each mass is that of one parabolic band with as many electrons and the same conductivity or Seebeck coefficient. Those are of the electrons alone, and count the undoped crystal's own among them.", "While one sign of carrier conducts, the coefficient depends on how the relaxation time changes with energy, and not on its length. The second set of values has scattering in proportion to the density of states, which in doped crystals missed measurements by more, nearly always falling short, and sometimes had the wrong sign.", "The highest power factor is sought among the dopings of 10¹⁷ to 10²¹ per cm³ that give the coefficient the carriers' own sign, and leave the Fermi level within 0.5 eV of the gap.", "Doping only moves the Fermi level in the static crystal's bands, which is crude at 10²¹ per cm³. Phonon drag and polarons are left out, and whether the crystal can be so doped or so heated isn't calculated.", "The remaining notes are on the crystal's structure and ground state.", "In an intermetallic compound, boride, carbide or silicide of a transition metal, the gap in r²SCAN can be too wide as well as too narrow."], "structure": {"cell": {"a": 6.43}, "sites": [["Hf", "4a", 0, 0, 0], ["Au", "4c", 0.25, 0.25, 0.25], ["In", "4b", 0.5, 0.5, 0.5]], "relaxed_in": "r²SCAN", "starting_structure": "a calculated one from the Alexandria database"}, "values": {"net_doping_per_cm3": [1e+18, 1e+19, 1e+20, 1e+21], "seebeck_coefficient_microvolt_per_K": {"300 K": [-486, -291, -118, -32], "600 K": [-415, -377, -193, -63], "900 K": [-208, -307, -242, -91]}, "seebeck_coefficient_with_scattering_by_density_of_states_microvolt_per_K": {"300 K": [-435, -242, -82, -15], "600 K": [-439, -326, -144, -30], "900 K": [-284, -308, -188, -48]}, "conductivity_over_relaxation_time_1e18_per_ohm_m_s": {"300 K": [0.077, 0.76, 7.3, 58], "600 K": [0.12, 0.72, 6.9, 57], "900 K": [0.74, 1.1, 6.5, 55]}, "undoped_seebeck_coefficient_microvolt_per_K": {"300 K": -472, "600 K": -258, "900 K": -189}, "undoped_seebeck_coefficient_with_scattering_by_density_of_states_microvolt_per_K": {"300 K": -738, "600 K": -389, "900 K": -276}, "undoped_conductivity_over_relaxation_time_1e18_per_ohm_m_s": {"300 K": 0.00022, "600 K": 0.08, "900 K": 0.72}, "undoped_carriers_of_each_sign_per_cm3": {"300 K": 2100000000000000.0, "600 K": 8.2e+17, "900 K": 7.8e+18}, "fermi_level_above_the_conduction_band_bottom_eV": {"300 K": [-0.08, -0.02, 0.07, 0.33], "600 K": [-0.2, -0.1, 0.04, 0.32], "900 K": [-0.21, -0.17, 0.0, 0.31]}, "conductivity_mass_in_electron_masses": {"300 K": [0.37, 0.37, 0.39, 0.49], "600 K": [0.39, 0.4, 0.41, 0.5], "900 K": [0.42, 0.42, 0.43, 0.51]}, "seebeck_mass_in_electron_masses": {"300 K": [0.95, 0.95, 0.95, 1.1], "600 K": [0.96, 0.96, 0.97, 1.1], "900 K": [0.99, 0.99, 1.0, 1.1]}, "highest_power_factor_over_relaxation_time_1e10_W_per_m_K2_s": {"300 K": 10, "600 K": 28, "900 K": 50}, "doping_at_that_power_factor_per_cm3": {"300 K": 7e+19, "600 K": 2e+20, "900 K": 4e+20}, "seebeck_coefficient_at_that_power_factor_microvolt_per_K": {"300 K": -138, "600 K": -136, "900 K": -136}, "gap_of_these_bands_eV": 0.51}, "ground_state": {"method": "r²SCAN", "program": "dft", "energy_above_hull_meV_per_atom": 0, "magnetic_order": "none"}, "notes_on_the_results": {"notes": ["The bands are r²SCAN's, corrected by a fit to HSE06's own levels at 48 k-points. Near the edges the fit misses a point that is left out of it by about 1 meV, on average.", "The bands have a gap of 0.51 eV, against a gap of 0.42 eV in r²SCAN with spin–orbit coupling.", "Within 0.3 eV of their bottom, the conduction bands have minima at X (3 valleys). Valleys with a barrier of under 15 meV between them count as one.", "The undoped crystal's own electrons and holes change the coefficient by 10 μV/K or more up to 10¹⁸ per cm³ at 600 K and up to 10¹⁹ at 900 K, and the second set's often at heavier doping and lower temperature too. Those values hang on the gap, and on giving electrons and holes the same relaxation time."]}, "run_times": {"this_property": ["r²SCAN+SOC single point with band energies, 4 runs (3 atoms, 7×7×7 k-mesh): from 11 s (bands at 10 k-points) to 38 s (bands at 57 k-points) on 4 vCPUs, summing to 91 s.", "Gaussian-process model of a hybrid's correction to the bands, 3 runs: 1 to 3 s each on 4 vCPUs (Intel Xeon), summing to 5 s.", "HSE06+SOC single point with band energies, 2 runs (3 atoms, 5×5×5 k-mesh, light settings): 35 s (bands at 21 k-points) and 37 s (bands at 17 k-points) on 16 vCPUs (AMD EPYC).", "BoltzTraP2, band interpolation and Boltzmann transport (3 atoms, 8 bands, 122 irreducible k-points): 11 s on 4 vCPUs (Intel Xeon).", "BoltzTraP2, band interpolation and search for valleys (3 atoms, 8 bands, 122 irreducible k-points): 6 s on 4 vCPUs (Intel Xeon).", "Together these used 27 vCPU-minutes."]}}